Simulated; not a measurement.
{"property": "formation energy and charge levels of a defect in a 2D semiconductor or insulator", "host": "monolayer BiOCl (matlockite type)", "formula": "BiOCl", "defect": "O on a site of Cl", "symbol": "O_Cl", "series": ["Atoms on a site of Cl, in monolayer BiOCl, with what is put in changing", "Monolayers with O on the site of an anion, with the host changing"], "method": "Plane-wave PAW DFT in our DFT code, on a free-standing monolayer that repeats only in its plane, with no symmetry and no vibrations. r²SCAN+rVV10 made 93 rough relaxations in a cell of 54 sites at one k-point, from different sites, remade bonds, random moves and net spins, and from the lowest neutral shapes among 120 relaxations in the learned potential PET-MAD and in another. r²SCAN+rVV10 relaxed the lowest few at each charge in the main cell of 150 sites at Γ, and HSE06, which has no dispersion here, relaxed the lowest few of those, and each charge's shape at the next. r²SCAN+rVV10 also tried HSE06's lowest. rev-vdW-DF2 relaxed only r²SCAN+rVV10's lowest, or failing that HSE06's. Each of these three functionals has its own lattice, which is held. Forces were brought under 0.025 eV/Å. The charges from −2 to +2 were tried. The screened hybrid is a single point on HSE06's structure. It is r²SCAN with a share of exact exchange that follows the sheet's calculated screening, from 16% at short range to 100% at long range. Spin–orbit coupling is only in the values that name it, which are single points with any moment along the normal. Each listed charge's lowest state in the main cell was tested by our DFT code's search for lower electronic states. A charged cell is corrected to a lone defect by our own form of the dielectric-slab correction (after Komsa and others, Phys. Rev. X 4, 031044), with r²SCAN+rVV10's static polarisabilities and the far atoms' potentials.", "lab_check_and_known_error": "This kind missed its lab check for levels, sites and ionisation energies, and passed it for the type of doping. The levels were measured by tunnelling in Mo and W dichalcogenides on substrates, while these sheets are free, and are themselves uncertain by 0.1 to 0.35 eV. With spin–orbit shifts added, HSE06's one-electron levels missed 21 measured depths by 0.30 eV on average (14% of the gap, against a mark of 10%), mostly by being shallower, and ordered 87% of clearly different pairs rightly. Its charge transition levels missed 12 by 0.29 eV (15%), the screened hybrid's by 0.27 (14%), and both ordered only 55% rightly. HSE06 had the measured type of doping in 24 of 26 cases, and the site, shape or spin in 10 of 14, some of them measured on thicker crystals, and two hosts' ionisation energies missed by 3% on average. Before doubtful measurements were set aside those were 25 of 29, 10 of 15 and, for three hosts, 6%. No formation energy was checked against a measurement. In r²SCAN+rVV10, and mostly in Mo and W dichalcogenides, a cell about twice as large moved formation energies and levels by 0.02 eV on average (under 1% of the mean energy or gap), though a shallow carrier's can move by 0.2. In that functional VASP repeated 49 formation energies to 0.02 eV on average (0.7% of their mean size), and 99 levels to under 0.01 eV (0.3% of the gap). In 59 cases from across this kind, a search with three times the starts found an HSE06 state that was over 0.1 eV lower (4% of a typical gap) at 10 of 195 charges, by up to 0.85 eV, though at none in a Mo or W dichalcogenide.", "definitions": "A defect counts as named while its guests stay near their sites and no other atom leaves its own by most of a bond. Other defects of the same atoms, such as swaps, weren't searched in full. Charge transition levels are thermodynamic, between the lowest shapes and spins found at each charge, and include the weakly screened energy of charging a sheet in vacuum. Of the band gaps, only the screened hybrid's and G₀W₀'s have that energy too, so a level just beyond another method's edge (a negative depth) can be inside a free sheet's gap. The screened hybrid's depths can be a few tenths of an eV too large, as its gap is mostly wider than G₀W₀'s and lacks spin–orbit coupling. A substrate or a dielectric would narrow the gap, and make donors and acceptors shallower. A carrier spreads over the cell if its mean weight on the outer half of the atoms is over 60% of that on all. A charge that is only such a carrier isn't counted, and a method that doesn't hold a charge has no value for its levels. A defect that is positive at mid-gap acts as a donor, and one that is negative as an acceptor, while a neutral one may still be a deep trap. There two charges are given where a level lies within 0.1 eV, and a neutral defect's spread carrier counts as given up. The screening length is 2π times the in-plane polarisability. One-electron levels are Kohn–Sham eigenvalues above that method's valence band, aligned by the far atoms with no charge correction. They're among the ten bands on either side of the last filled one, less those that spread over the cell. Without spin or spin–orbit coupling each holds two electrons. HSE06's solid reservoirs have r²SCAN+rVV10's cells, which are scaled to its own minimum unless they hold layers, chains or molecules. In a limit that is rich in one of the host's elements, the monolayer sets the other's, and no further compound is considered. A method in which the monolayer is unstable against its elements has no such limits. Heights count from the bent sheet, and nearest atoms are in Å from the defect's middle, with z along the normal. Moments are Hirshfeld's. A small v is a vacancy.", "notes": ["At the charge +2 the atoms ended as another defect than HSE06's, or didn't settle, in rev-vdW-DF2, so those values are left out.", "At the charge -2, r²SCAN+rVV10 didn't hold a further electron at the defect.", "In the screened hybrid the charge +1 is stable over less than 0.15 eV, which is within the method's error."], "host_values": {"lattice_constants_Å": {"HSE06": [3.855], "r²SCAN+rVV10": [3.851], "rev-vdW-DF2": [3.877]}, "bonds_in_HSE06_Å": {"Bi–O": [2.3], "Bi–Cl": [3.06]}, "band_gap_eV": {"HSE06": 3.77, "screened hybrid": 4.93, "r²SCAN+rVV10": 3.2, "rev-vdW-DF2": 2.75, "r²SCAN+rVV10 with spin–orbit coupling": 2.85, "G₀W₀ from r²SCAN, on HSE06's structure": 4.82}, "valence_band_from_the_vacuum_eV": {"HSE06": -8.18, "screened hybrid": -8.81, "r²SCAN+rVV10": -7.71, "rev-vdW-DF2": -7.66, "r²SCAN+rVV10 with spin–orbit coupling": -7.74}, "static_screening_length_in_r²SCAN+rVV10_Å": 226.0, "carriers_trapped_by_the_perfect_sheet": {"about": "In the same cells and methods, the sheet with no defect was searched for a pair of holes or of electrons that traps itself, from joined atoms and broken bonds, and in HSE06 for a single carrier, from a few distortions. A positive depth means that they are lower trapped than in the band, and a negative one that the state is metastable. No barrier to trapping was calculated, and none of this was checked against a measurement.", "states": [{"carriers": "two electrons", "structure_in_HSE06": "Of the host's atoms, these have drawn together: Bi–Bi from 3.86 to 3.00 Å. Of the host's atoms, these have drawn apart: Bi–O from 2.30 to 2.90 Å and Bi–O from 2.30 to 2.91 Å.", "transition": "(0/-2)", "below_the_conduction_band_eV": {"HSE06": -0.48, "screened hybrid": 0.02, "r²SCAN+rVV10": -0.71}}, {"carriers": "a hole", "structure_in_HSE06": "No bond is made or broken. The largest moment is 0.16 μB, on Bi.", "transition": "(+1/0)", "above_the_valence_band_eV": {"HSE06": -0.05, "screened hybrid": 0.51}}, {"carriers": "two holes", "structure_in_HSE06": "One O lies 1.30 Å sideways from a site of O, with 1 O at 1.45 Å and 2 Bi at 2.29 Å. From it, that site's other neighbours are 3 O at 3.00 (×2) and 3.87 Å and 2 Bi at 3.45 Å.", "transition": "(+2/0)", "above_the_valence_band_eV": {"HSE06": 0.07, "screened hybrid": 0.5, "r²SCAN+rVV10": -0.53}}]}, "formation_energy_eV_per_formula_unit": {"HSE06": -3.67, "r²SCAN+rVV10": -4.31, "rev-vdW-DF2": -4.11}}, "formation_energy_when_neutral_eV": {"from O₂ gas and Cl₂ gas": {"HSE06": 2.18, "r²SCAN+rVV10": 2.21, "rev-vdW-DF2": 2.21}}, "charge_with_the_Fermi_level_at_mid_gap": {"HSE06": "-1", "screened hybrid": "-1", "r²SCAN+rVV10": "-1", "rev-vdW-DF2": "-1"}, "charges_stable_within_the_gap": {"HSE06": [2, 1, 0, -1], "screened hybrid": [2, 1, 0, -1]}, "charge_transition_levels": [{"transition": "(+2/+1)", "caution": "Some of these results are doubtful; see the notes after them.", "from_the_vacuum_eV": {"HSE06": -7.48, "screened hybrid": -7.65, "r²SCAN+rVV10": -7.64, "r²SCAN+rVV10 with spin–orbit coupling": -7.57}, "above_the_valence_band_eV": {"HSE06": 0.7, "screened hybrid": 1.16, "r²SCAN+rVV10": 0.07, "r²SCAN+rVV10 with spin–orbit coupling": 0.17}, "below_the_conduction_band_eV": {"HSE06": 3.07, "screened hybrid": 3.77, "r²SCAN+rVV10": 3.13, "r²SCAN+rVV10 with spin–orbit coupling": 2.68}, "notes_on_the_results": {"caution": ["At the charge +1 the same atoms were 0.6 eV lower as another defect, in r²SCAN+rVV10's rough search, which isn't counted."]}}, {"transition": "(+1/0)", "caution": "Some of these results are doubtful; see the notes after them.", "from_the_vacuum_eV": {"HSE06": -7.28, "screened hybrid": -7.56, "r²SCAN+rVV10": -7.47, "rev-vdW-DF2": -7.22, "r²SCAN+rVV10 with spin–orbit coupling": -7.45}, "above_the_valence_band_eV": {"HSE06": 0.9, "screened hybrid": 1.25, "r²SCAN+rVV10": 0.24, "rev-vdW-DF2": 0.44, "r²SCAN+rVV10 with spin–orbit coupling": 0.29}, "below_the_conduction_band_eV": {"HSE06": 2.87, "screened hybrid": 3.68, "r²SCAN+rVV10": 2.96, "rev-vdW-DF2": 2.31, "r²SCAN+rVV10 with spin–orbit coupling": 2.56}, "notes_on_the_results": {"caution": ["At the charge +1 the same atoms were 0.6 eV lower as another defect, in r²SCAN+rVV10's rough search, which isn't counted."]}}, {"transition": "(0/-1)", "from_the_vacuum_eV": {"HSE06": -7.1, "screened hybrid": -7.05, "r²SCAN+rVV10": -6.95, "rev-vdW-DF2": -7.15, "r²SCAN+rVV10 with spin–orbit coupling": -7.12}, "above_the_valence_band_eV": {"HSE06": 1.08, "screened hybrid": 1.75, "r²SCAN+rVV10": 0.76, "rev-vdW-DF2": 0.51, "r²SCAN+rVV10 with spin–orbit coupling": 0.62}, "below_the_conduction_band_eV": {"HSE06": 2.69, "screened hybrid": 3.18, "r²SCAN+rVV10": 2.44, "rev-vdW-DF2": 2.24, "r²SCAN+rVV10 with spin–orbit coupling": 2.23}}], "agreement_of_the_methods": "HSE06, r²SCAN+rVV10 and rev-vdW-DF2 agree on the sign of the formation energy from the elements, and span 0.03 eV, or 1% of the largest. HSE06, screened hybrid, r²SCAN+rVV10 and rev-vdW-DF2 agree on its charge at mid-gap. From the vacuum, the 3 functionals' (+2/+1) levels span 0.17 eV, or 5% of HSE06's gap. From the vacuum, the 4 functionals' (+1/0) levels span 0.34 eV, or 9% of HSE06's gap. From the vacuum, the 4 functionals' (0/-1) levels span 0.20 eV, or 5% of HSE06's gap.", "states": [{"charge": 2, "method": "HSE06", "net_spin_μB": 1, "structure": "One O lies 1.06 Å along the normal and 0.62 Å sideways from a site of O, with 1 O at 1.31 Å and 2 Bi at 2.40 Å. From it, that site's other neighbours are 4 O at 2.62 (×2) and 3.26 (×2) Å and 2 Bi at 2.83 and 3.64 Å. One O lies 0.69 Å inwards and 0.36 Å sideways from a site of Cl, with 1 O at 1.31 Å. From it, that site's other neighbours are 3 O at 2.84 (×2) and 2.99 Å and 4 Bi at 2.85 (×2) and 3.14 (×2) Å. Those two sites are 3.29 Å apart.", "largest_moments_μB": ["O 0.56", "O 0.38"], "Bader_charges_e": ["O -0.49", "O -0.30"], "one_electron_levels_in_the_gap_eV": {"HSE06": ["2.61: down, empty, 87% on O, 7% on Bi, 5% on Cl"], "r²SCAN+rVV10 with spin–orbit coupling": ["0.05: filled", "1.19: empty"]}, "charge_correction_eV": 2.17, "nearest_atoms": ["O -0.47 0.00 1.10", "O 0.47 0.00 2.00", "Bi -1.15 -2.28 1.45", "Bi -1.15 2.28 1.44", "Bi 1.02 0.00 -1.30", "Bi -3.20 0.00 -1.31", "O 0.81 -2.03 0.05", "O 0.81 2.03 0.05", "O -2.92 1.90 0.09", "O -2.92 -1.90 0.09", "O 2.73 0.00 0.04", "Cl -3.09 0.00 2.70", "Bi 2.77 -2.01 1.25", "Bi 2.77 2.01 1.25", "Cl -1.08 1.91 -2.53", "Cl -1.08 -1.91 -2.53", "Cl 4.68 0.00 2.65", "O -4.95 0.00 0.01", "O -1.11 3.95 0.05", "O -1.11 -3.95 0.05", "Cl 0.85 3.96 2.72", "Cl 0.85 -3.96 2.72", "Bi 0.82 -3.85 -1.24", "Bi 0.82 3.85 -1.24", "Bi -4.94 -1.92 1.31", "Bi -4.94 1.92 1.31", "Bi -3.02 -3.89 -1.24", "Bi -3.02 3.89 -1.24"], "next_states_found": [{"higher_by_eV": {"HSE06": 1.14}, "net_spin_μB": 1, "structure": "One O lies 0.72 Å inwards and 0.49 Å sideways from a site of Cl, with 1 Bi at 2.25 Å. From it, that site's other neighbours are 4 O at 2.58 (×2) and 3.02 (×2) Å and 3 Bi at 2.85 (×2) and 3.35 Å. Of the host's atoms, these have drawn together: Bi–Cl from 3.06 to 2.56 Å (×2). Of the host's atoms, these have drawn apart: Bi–Cl from 3.06 to 3.53 Å, Bi–Cl from 3.06 to 3.97 Å and Bi–Cl from 3.06 to 3.99 Å."}]}, {"charge": 1, "method": "HSE06", "net_spin_μB": 0, "structure": "One O lies 1.05 Å inwards and 0.70 Å sideways from a site of Cl, with 1 O at 1.49 Å and 2 Bi at 2.43 Å. From it, that site's other neighbours are 3 O at 2.71 (×2) and 3.08 Å and 2 Bi at 3.34 Å. Of the host's atoms, these have drawn apart: Bi–O from 2.30 to 3.06 Å.", "Bader_charges_e": ["O -0.66"], "one_electron_levels_in_the_gap_eV": {"HSE06": [], "r²SCAN+rVV10 with spin–orbit coupling": ["0.06 (×2): filled"]}, "charge_correction_eV": 0.56, "nearest_atoms": ["O 0.00 0.00 1.64", "O -0.83 0.00 0.41", "Bi -1.22 2.09 1.36", "Bi -1.22 -2.09 1.36", "O 0.73 2.03 -0.01", "O 0.73 -2.03 -0.01", "Bi 0.80 0.00 -1.24", "O 2.62 0.00 0.01", "Bi 2.64 -1.99 1.21", "Bi 2.65 1.99 1.22", "Cl -3.17 -0.01 2.65", "Cl 4.55 0.00 2.65", "Cl 0.68 3.86 2.70", "Cl 0.69 -3.86 2.70", "O -3.13 1.90 0.02", "O -3.13 -1.91 0.02", "O -1.23 3.91 0.00", "O -1.23 -3.92 0.00", "Bi -3.36 0.00 -1.32"], "next_states_found": [{"higher_by_eV": {"HSE06": 0.71}, "net_spin_μB": 2, "structure": "One O lies 0.51 Å inwards and 0.60 Å sideways from a site of Cl, with 1 Bi at 2.33 Å. From it, that site's other neighbours are 4 O at 2.69 (×2) and 3.19 (×2) Å and 3 Bi at 2.95 (×2) and 3.50 Å."}]}, {"charge": 0, "method": "HSE06", "net_spin_μB": 1, "structure": "One O lies 0.68 Å inwards and 0.17 Å sideways from a site of Cl, with 1 Bi at 2.53 Å. From it, that site's other neighbours are 4 O at 2.70, 2.73, 2.85 and 2.88 Å and 3 Bi at 2.74, 2.81 and 2.97 Å.", "largest_moments_μB": ["O 0.94"], "Bader_charges_e": ["O -0.75"], "one_electron_levels_in_the_gap_eV": {"HSE06": ["2.79: down, empty, 90% on O, 7% on Bi"], "r²SCAN+rVV10 with spin–orbit coupling": ["1.62: empty"]}, "nearest_atoms": ["O 0.00 0.00 1.94", "Bi -1.74 -1.70 1.24", "O 0.10 -1.79 -0.08", "O -1.82 0.14 -0.08", "Bi 1.98 -1.74 1.21", "Bi -1.79 2.03 1.21", "O 2.02 0.14 -0.08", "O 0.10 2.06 -0.08", "Bi 2.01 2.05 1.20", "Bi 0.11 0.15 -1.37", "Cl 0.09 -3.65 2.65", "Cl -3.69 0.13 2.65", "Cl 3.90 0.14 2.64", "Cl 0.10 3.95 2.64", "O -1.82 -3.72 -0.03", "O -3.76 -1.78 -0.03", "O 2.02 -3.71 -0.02", "O -3.74 2.06 -0.02"], "next_states_found": [{"higher_by_eV": {"HSE06": 0.88}, "net_spin_μB": 1, "structure": "One O lies 0.56 Å inwards and 0.49 Å sideways from a site of Cl, with 2 Bi at 2.13 Å. From it, that site's other neighbours are 4 O at 2.64, 2.90 (×2) and 3.24 Å and 2 Bi at 3.27 Å. Of the host's atoms, these have drawn together: Bi–Bi from 3.86 to 3.32 Å. Of the host's atoms, these have drawn apart: Bi–O from 2.30 to 2.75 Å."}, {"higher_by_eV": {"HSE06": 2.71}, "net_spin_μB": 1, "structure": "One O lies 1.04 Å inwards and 0.69 Å sideways from a site of Cl, with 1 O at 1.49 Å and 2 Bi at 2.44 Å. From it, that site's other neighbours are 3 O at 2.72 (×2) and 3.08 Å and 2 Bi at 3.32 Å. Of the host's atoms, these have drawn apart: Bi–O from 2.30 to 3.05 Å."}]}, {"charge": -1, "method": "HSE06", "net_spin_μB": 0, "structure": "One O lies 0.55 Å inwards and 0.50 Å sideways from a site of Cl, with 2 Bi at 2.13 Å. From it, that site's other neighbours are 4 O at 2.64, 2.90 (×2) and 3.26 Å and 2 Bi at 3.28 Å. Of the host's atoms, these have drawn together: Bi–Bi from 3.86 to 3.32 Å.", "Bader_charges_e": ["O -1.25"], "one_electron_levels_in_the_gap_eV": {"HSE06": [], "r²SCAN+rVV10 with spin–orbit coupling": []}, "charge_correction_eV": 0.52, "nearest_atoms": ["O 0.00 0.00 2.11", "Bi -1.66 -1.17 1.44", "Bi 1.66 -1.17 1.44", "O 0.00 -1.48 -0.08", "O -1.92 0.52 -0.01", "O 1.92 0.52 -0.01", "Bi -1.94 2.49 1.22", "Bi 1.94 2.49 1.22", "O 0.00 2.45 -0.04", "Cl 0.00 -3.35 2.69", "Bi 0.00 0.54 -1.29", "Cl 3.76 0.52 2.71", "Cl -3.76 0.52 2.70", "Cl 0.00 4.37 2.68", "O 1.92 -3.44 -0.06", "O -1.92 -3.44 -0.06", "O 3.94 -1.42 -0.06", "O -3.94 -1.42 -0.06"]}], "run_times": ["r²SCAN+rVV10 single point in our DFT code (54 atoms): 20 s on 4 vCPUs (AMD EPYC).", "r²SCAN+rVV10 rough relaxations of the search, up to eight in turn, in our DFT code, 20 runs (54 atoms): 63 to 3,149 s each on 4 vCPUs (AMD EPYC, Intel Xeon).", "relaxations with a learned potential, and not DFT (54 atoms): 15 s on one shared H100.", "relaxations with the learned potential PET-MAD, and not DFT (54 atoms): 235 s on 16 vCPUs (AMD EPYC).", "r²SCAN+rVV10 single point in our DFT code, 6 runs (150 atoms): 66 to 182 s each on 16 vCPUs (AMD EPYC, AMD EPYC 9755, Intel Xeon).", "r²SCAN+rVV10 relaxation in our DFT code, 14 runs (150 atoms): 90 to 598 s each on 16 vCPUs (AMD EPYC, Intel Xeon).", "HSE06 single point in our DFT code (150 atoms): 15 s on one H200.", "HSE06 relaxation in our DFT code, 6 runs (150 atoms): 318 to 2,873 s each on 16 vCPUs (AMD EPYC, Intel Xeon).", "HSE06 relaxation in our DFT code, 6 runs (150 atoms): 15 to 32 s each on one H200.", "HSE06 relaxation in our DFT code (150 atoms): 43 s on one H100.", "HSE06 search for a lower electronic state in our DFT code, 2 runs (150 atoms): 55 to 72 s each on one H100.", "r²SCAN+rVV10 search for a lower electronic state in our DFT code, 4 runs (150 atoms): 178 to 356 s each on 16 vCPUs (AMD EPYC, Intel Xeon).", "screened hybrid single point in our DFT code (150 atoms): 45 s on one H200.", "screened hybrid single point with a search for a lower electronic state in our DFT code (150 atoms): 148 s on one H100.", "rev-vdW-DF2 single point in our DFT code (150 atoms): 45 s on 16 vCPUs (AMD EPYC).", "rev-vdW-DF2 relaxation with a search for a lower electronic state in our DFT code, 4 runs (150 atoms): 93 to 1,394 s each on 16 vCPUs (AMD EPYC, Intel Xeon).", "r²SCAN+rVV10 spin–orbit single point in our DFT code (150 atoms): 15 s on one H200.", "r²SCAN+rVV10 spin–orbit single point with a search for a lower electronic state in our DFT code (150 atoms): 43 s on one H100.", "screened hybrid single point with a search for a lower electronic state in our DFT code (150 atoms): 1,063 s on 32 vCPUs (AMD EPYC).", "r²SCAN+rVV10 spin–orbit single point with a search for a lower electronic state in our DFT code (150 atoms): 196 s on 32 vCPUs (Intel Xeon).", "HSE06 search for a lower electronic state in our DFT code, 2 runs (150 atoms): 48 to 53 s each on one H200.", "screened hybrid single point with a search for a lower electronic state in our DFT code, 2 runs (150 atoms): 54 to 156 s each on one H200.", "r²SCAN+rVV10 spin–orbit single point with a search for a lower electronic state in our DFT code, 2 runs (150 atoms): 13 to 38 s each on one H200."]}